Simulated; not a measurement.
{"formula": "BaSrMgF6", "space_group": "P-31c", "property": "spin–orbit splittings at the band edges", "method": {"name": "r²SCAN with spin–orbit coupling", "program": "dft", "known_error": "In our tests on 11 semiconductors with no atom heavier than tellurium, r²SCAN's split-off energies were typically 5% under the measured ones (in Carrier and Wei, arXiv:cond-mat/0403409), while its gaps are usually too narrow, and its spin splittings have had only one test against measurement (Sakano et al., arXiv:1205.3005)."}, "notes": ["The bands, and so the gap, were made self-consistent with spin–orbit coupling, with no atom moved.", "The crystal has an inversion, which with time reversal keeps every level twofold, so no band's spins are split.", "The remaining notes are on the crystal's structure and ground state.", "The gap of a halide in r²SCAN is typically 25 to 35% too narrow, by our tests."], "structure": {"cell": {"a": 5.895, "c": 10.508}, "sites": [["Ba", "2b", 0, 0, 0], ["Sr", "2c", "1/3", "2/3", 0.25], ["Mg", "2d", "2/3", "1/3", 0.25], ["F", "12i", 0.0504, 0.3857, 0.6436]], "relaxed_in": "r²SCAN", "starting_structure": "a calculated one from the Alexandria database"}, "values": {"r²SCAN_gap_without_the_coupling_eV": 7.17, "r²SCAN_gap_with_the_coupling_eV": 7.17, "valence_top_at": "Γ", "conduction_bottom_at": "Γ", "valence_spin_splitting_meV": 0, "valence_spin_splitting_coefficient_α_eV_Å": 0, "conduction_spin_splitting_meV": 0, "conduction_spin_splitting_coefficient_α_eV_Å": 0}, "ground_state": {"method": "r²SCAN", "program": "dft", "energy_above_hull_meV_per_atom": 112, "magnetic_order": "none"}, "notes_on_the_results": {"notes": ["Without the coupling, neither edge is a threefold level that lies clear of the other bands, so no split-off energy is given."]}, "run_times": {"this_property": ["r²SCAN+SOC single point with band energies (18 atoms, 48 k-points, with a search for the band edges over many further k-points): 11 s on 16 vCPUs (AMD EPYC)."]}}